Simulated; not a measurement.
{"formula": "SmBi2O4Br", "space_group": "P4/mmm", "property": "phonon spectrum", "method": {"name": "harmonic phonons by finite displacements in r²SCAN", "program": "Our DFT code for the forces and phonopy 4.13 for the interpolation, with our own scripts for the force constants and sums", "known_error": "In our tests of r²SCAN on insulators without moments, the highest optical frequency at Γ, without any longitudinal shift, was typically 1.3% from the measured one (91 crystals) and the entropy at 298 K 1.2% (62), with nine in ten within about 6 and 4%, but one soft polar mode was 30% too low."}, "notes": ["The force constants are from frozen waves at 7 distinct wavevectors, on a superlattice that is at least 11 Å across.", "The LO–TO splitting is from Born charges and ε∞ found by perturbation theory in our DFT code with r²SCAN.", "The sums over the modes are given whether or not the crystal survives to each temperature, and leave out anharmonicity and thermal expansion.", "The sums also lack the part of the 4f electrons that are held in the core.", "An instability between the calculated wavevectors could be missed, as could a weak one to a uniform strain.", "The Debye temperature is that of a Debye spectrum with the same mean frequency, and can lie far from the usual one, which rests on the sound waves.", "The dispersion's lines are in the reciprocal axes of the conventional cell, and run from Γ up to the wave that doubles the primitive cell. A point with * is interpolated, which is least sure for the lowest branches, and can make a real mode imaginary. At ζ = 0 the longitudinal modes have their shift for that direction.", "The vibrations are calculated without spin–orbit coupling, which can shift them with such heavy atoms.", "Our tests of these vibrations against measurement had no crystal with a partly filled 4f shell in the core.", "The remaining notes are on the crystal's structure and ground state.", "Sm is calculated as trivalent, with its 4f electrons held in the core, so their moment and levels are left out. Its PAW file is pslibrary's, regenerated with an added f projector that was set by agreement with VASP.", "Sm's empty 4f level may really lie below the conduction band, and narrow the gap.", "The gap in r²SCAN is typically 20 to 30% too narrow, by our tests.", "With spin–orbit coupling a gap in r²SCAN is usually too narrow, so it needn't be nearer the real one than the gap without.", "The ground state's values with spin–orbit coupling are our DFT code's without it, plus the changes that VASP finds in r²SCAN, since our DFT code can't add it with our PAW files that hold 4f electrons in the core."], "caution": "The crystal's structure or ground state is in some doubt; see the notes after the results.", "structure": {"cell": {"a": 3.919, "c": 9.304}, "sites": [["Sm", "1a", 0, 0, 0], ["Bi", "2h", 0.5, 0.5, 0.2703], ["O", "4i", 0, 0.5, 0.1538], ["Br", "1b", 0, 0, 0.5]], "relaxed_in": "r²SCAN", "starting_structure": "a measured one from the Crystallography Open Database"}, "values": {"has_imaginary_modes": false, "highest_frequency_cm-1": 565, "optical_frequencies_at_gamma_cm-1": [58, 58, 64, 64, 79, 108, 108, 120, 198, 267, 267, 274, 274, 310, 414, 417, 444, 444, 455, 455, 532], "frequencies_at_zone_boundary_cm-1": {"Z": [21, 21, 41, 52, 52, 66, 66, 90, 108, 108, 131, 199, 268, 268, 273, 273, 310, 417, 444, 444, 454, 454, 525, 532], "X": [66, 67, 69, 71, 78, 88, 95, 101, 106, 145, 172, 179, 248, 368, 371, 376, 388, 395, 398, 408, 427, 478, 495, 496], "R": [67, 67, 70, 76, 81, 87, 88, 106, 107, 134, 177, 178, 248, 369, 371, 377, 386, 394, 397, 408, 429, 474, 494, 500], "M": [79, 95, 95, 100, 100, 113, 118, 126, 136, 136, 189, 189, 212, 213, 248, 291, 293, 293, 362, 362, 458, 536, 537, 565], "A": [81, 95, 95, 100, 100, 118, 118, 120, 135, 135, 189, 189, 212, 214, 248, 291, 294, 294, 362, 362, 461, 534, 545, 558]}, "dispersion_cm-1": {"(ζ, 0, 0)": {"ζ = 0": [0, 0, 0, 58, 58, 64, 79, 81, 107, 112, 120, 198, 267, 274, 274, 310, 413, 414, 417, 444, 455, 455, 521, 532], "ζ = 1/8*": [17, 30, 46, 61, 65, 69, 79, 85, 107, 111, 131, 190, 277, 281, 283, 315, 409, 411, 415, 442, 452, 459, 518, 528], "ζ = 1/4*": [41, 52, 65, 67, 75, 79, 90, 92, 107, 118, 153, 178, 271, 305, 309, 339, 402, 406, 415, 434, 443, 468, 511, 517], "ζ = 3/8*": [62, 64, 66, 69, 76, 89, 92, 101, 106, 136, 172, 172, 255, 343, 344, 362, 397, 397, 417, 421, 425, 476, 501, 502], "ζ = 1/2": [66, 67, 69, 71, 78, 88, 95, 101, 106, 145, 172, 179, 248, 368, 371, 376, 388, 395, 398, 408, 427, 478, 495, 496]}, "(ζ, ζ, 0)": {"ζ = 0": [0, 0, 0, 58, 58, 64, 79, 81, 107, 112, 120, 198, 267, 274, 274, 310, 413, 414, 417, 444, 455, 455, 521, 532], "ζ = 1/8*": [26, 33, 63, 71, 71, 73, 78, 90, 105, 123, 131, 185, 254, 260, 308, 320, 406, 412, 423, 437, 442, 470, 519, 529], "ζ = 1/4*": [62, 64, 75, 82, 83, 89, 97, 101, 114, 154, 157, 169, 225, 248, 290, 332, 370, 396, 413, 422, 431, 507, 516, 538], "ζ = 3/8*": [78, 90, 91, 91, 96, 100, 104, 120, 124, 152, 180, 181, 214, 249, 250, 307, 314, 325, 380, 385, 451, 529, 532, 555], "ζ = 1/2": [79, 95, 95, 100, 100, 113, 118, 126, 136, 136, 189, 189, 212, 213, 248, 291, 293, 293, 362, 362, 458, 536, 537, 565]}, "(0, 0, ζ)": {"ζ = 0": [0, 0, 0, 58, 58, 64, 64, 107, 107, 112, 120, 199, 267, 267, 274, 274, 310, 417, 444, 444, 455, 455, 524, 532], "ζ = 1/8*": [8, 8, 14, 57, 57, 65, 65, 107, 107, 107, 123, 199, 268, 268, 274, 274, 310, 417, 444, 444, 455, 455, 524, 532], "ζ = 1/4*": [14, 14, 27, 55, 55, 65, 65, 100, 107, 107, 127, 199, 268, 268, 273, 273, 310, 417, 444, 444, 455, 455, 525, 532], "ζ = 3/8*": [19, 19, 37, 53, 53, 66, 66, 93, 107, 107, 130, 199, 268, 268, 273, 273, 310, 417, 444, 444, 455, 455, 525, 532], "ζ = 1/2": [21, 21, 41, 52, 52, 66, 66, 90, 108, 108, 131, 199, 268, 268, 273, 273, 310, 417, 444, 444, 454, 454, 525, 532]}}, "density_of_states": {"bin_width_cm-1": 40, "percent_of_modes": [1, 15, 21, 5, 7, 2, 6, 6, 5, 7, 10, 4, 7, 5, 0]}, "mean_frequency_cm-1": 247, "mean_frequency_by_element_cm-1": {"Sm": 136, "Bi": 112, "O": 385, "Br": 81}, "debye_temperature_of_the_mean_frequency_K": 475, "widest_gap_cm-1": 13, "branch_groups": [{"branches": 12, "range_cm-1": [0, 199], "kinetic_energy_percent": {"Bi": 48, "Br": 25, "Sm": 24}}, {"branches": 12, "range_cm-1": [212, 565], "kinetic_energy_percent": {"O": 97}}], "zero_point_energy_meV_per_atom": 46.0, "vibrational_free_energy_meV_per_atom": {"50 K": 45, "100 K": 42, "200 K": 25, "298 K": 0, "600 K": -118, "1000 K": -332}, "vibrational_entropy_J_per_K_mol_atoms": {"50 K": 3.7, "100 K": 10.2, "200 K": 20.9, "298 K": 28.9, "600 K": 44.9, "1000 K": 57.4}, "isochoric_heat_capacity_J_per_K_mol_atoms": {"50 K": 6.7, "100 K": 12.2, "200 K": 18.6, "298 K": 21.5, "600 K": 24.0, "1000 K": 24.6}, "isochoric_specific_heat_at_298_K_J_per_g_K": 0.241, "mean_on_site_force_constant_N_per_m": {"Sm": 197, "Bi": 205, "O": 149, "Br": 33}, "rms_displacement_along_one_axis_at_298_K_Å": {"Sm": 0.077, "Bi": 0.077, "O": 0.086, "Br": 0.125}, "rms_displacement_along_one_axis_at_0_K_Å": {"Sm": 0.032, "Bi": 0.03, "O": 0.056, "Br": 0.052}, "rms_displacement_by_axis_at_298_K_Å": {"Sm": {"c": 0.09, "perpendicular to c": 0.069}, "Bi": {"c": 0.079, "perpendicular to c": 0.076}, "O": {"c": 0.096, "perpendicular to c": 0.08}, "Br": {"c": 0.13, "perpendicular to c": 0.123}}}, "ground_state": {"method": "r²SCAN", "program": "our DFT code", "energy_above_hull_meV_per_atom": 0, "magnetic_order_without_4f_moments": "none"}, "notes_on_the_results": {"notes": ["The optical frequencies at Γ are without the shift of the longitudinal modes, which takes none above the highest.", "The zone's boundary is listed only where a wave doubles the cell. The softest mode there has 69% of its kinetic energy on Bi and 22% on Sm, and moves the atoms mostly perpendicular to c.", "The remaining notes are on the crystal's structure and ground state.", "The ground state's band edges weren't searched for again with spin–orbit coupling, so its gap with that may be too wide."]}, "run_times": {"this_property": ["Our DFT code, r²SCAN single point, 9 runs (8 atoms, 256 k-points): 13 to 37 s each on 4 vCPUs (AMD EPYC), summing to 4.2 min.", "Our DFT code, r²SCAN single point, 24 runs: from 17 s to 64 s (both of those: 16 atoms, 128 k-points) on 16 vCPUs, summing to 11 min.", "Our DFT code, r²SCAN DFPT permittivity and Born charges with their ground state (8 atoms, 100 k-points, 400-point k-mesh for the field's response in a reduced basis, 1,176-point k-mesh for the sum of the electric susceptibility): 2.0 min on 4 vCPUs (AMD EPYC).", "phonopy, phonon spectrum and thermal properties from given force constants (8 atoms): 2 s on 4 vCPUs (AMD EPYC).", "phonopy, phonon density of states from given force constants (8 atoms): 2 s on 4 vCPUs (AMD EPYC).", "phonopy, phonon dispersion from given force constants (8 atoms): 2 s on 4 vCPUs (AMD EPYC).", "Together these used 3.4 vCPU-hours."]}}